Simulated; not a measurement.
{"formula": "Hf2Co7", "space_group": "Fmmm", "property": "plasma frequency and Fermi velocity", "method": {"name": "r²SCAN", "program": "The DFT code and BoltzTraP2 26.3.1", "known_error": "In our tests on 28 metals, its plasma frequencies missed the measured ones by 13% in the median and were mostly too high, most of all in the magnets Fe and FeSn, at 1.7 and 2.6 times the measured."}, "notes": ["BoltzTraP2 interpolated the bands from 1370 irreducible k-points. The sums over the Fermi surface are at 300 K, without spin–orbit coupling. The plasma frequency is Drude's, unscreened. All electrons are taken to have one mean free path λ, which isn't calculated. Correlations that make electrons heavier are left out.", "These are the figures of the magnetic order that is given, and can change much with that order.", "The remaining notes are on the crystal's structure and ground state.", "r²SCAN puts the magnetic metals Cr, Fe and Co too low in energy beside many of their compounds, so one that has been made can seem unstable, most of all where that element is among its competing phases.", "r²SCAN can give a metal moments that are too large, or that the real one lacks, and can choose the wrong order."], "values": {"plasma_frequency_eV": 3.32, "rms_fermi_velocity_1e5_m_per_s": 2.44, "resistivity_times_mean_free_path_1e-16_ohm_m2": 13.8, "lowest_plasma_frequency_eV": 2.46, "highest_plasma_frequency_eV": 3.8, "resistivity_times_mean_free_path_along_best_axis_1e-16_ohm_m2": 11.5, "resistivity_times_mean_free_path_along_worst_axis_1e-16_ohm_m2": 20.0, "spin_polarisation_of_current_percent": 37}, "structure": {"cell": {"a": 4.545, "b": 8.482, "c": 12.003}, "sites": [["Hf", "8i", 0, 0, 0.3631], ["Co", "4a", 0, 0, 0], ["Co", "8e", 0.25, 0.25, 0], ["Co", "16m", 0, 0.1666, 0.1729]], "relaxed_in": "r²SCAN", "starting_structure": "a calculated one from the Materials Project"}, "ground_state": {"method": "r²SCAN", "program": "dft", "energy_above_hull_meV_per_atom": 23, "magnetic_order": "ferromagnetic"}, "notes_on_the_results": {"notes": ["The plasma frequency is 3.80 eV along c, 3.55 along a and 2.46 along b, with a root mean square of 3.32.", "The resistivity times λ is 11.5 × 10⁻¹⁶ Ω m² along c, 12.6 along a and 20.0 along b, with a harmonic mean of 13.8.", "The mean plasma frequency is 2.75 eV for the majority spin and 1.87 eV for the minority spin, which add in squares. In these sums the two spins have 0.19 and 0.72 states per eV and atom, with root-mean-square velocities of 4.45 and 1.54 × 10⁵ m/s. With one relaxation time, the current's spin polarisation is 37%, in favour of the majority spin.", "The remaining notes are on the crystal's structure and ground state.", "The crystal's relaxation began in space group C2/m with 18 atoms in the primitive cell, and ended within 0.03 Å of the higher symmetry of space group Fmmm."]}, "run_times": {"this_property": ["r²SCAN single point with band energies, 8 runs (9 atoms, 756 k-points, spin-polarised): from 37 s (bands at 320 k-points) to 72 s (bands at 245 k-points) on 16 vCPUs, summing to 5.8 min.", "BoltzTraP2, band interpolation and Boltzmann transport, 3 runs (9 atoms, 14 bands): from 8 s (186 irreducible k-points) to 13 s (1,370 irreducible k-points) on 4 vCPUs (Intel Xeon), summing to 29 s.", "Together these used 95 vCPU-minutes."]}}